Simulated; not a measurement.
{"formula": "LaVO4", "space_group": "P2_1/c", "property": "point defect", "of": {"defect": "interstitial H"}, "method": {"name": "r²SCAN supercell at one k-point, searched from several starting structures in PBEsol, corrected for its size, and set against HSE06's band edges", "program": "VASP 6.6.1, with our DFT code for the band edges and the permittivity, and pydefect 0.10.1 for the correction", "known_error": "This sort of defect wasn't checked systematically, but donors' levels deeper than 0.1 eV were 0.4 eV from measured ones on average, and anion vacancies' 0.6 eV; formation energies were 0.5 eV off for Schottky and Frenkel pairs, nearly all in halides, and a like calculation of neutral oxygen vacancies was 0.8 eV off."}, "notes": ["Charges from +1 to −1 were calculated, in a supercell of 72 atoms whose images lie 9.9 Å apart. There, at one mean-value k-point, away from Γ, VASP relaxed eleven defect structures with PBEsol, and then, with r²SCAN, the best at each charge that the defect held. A relaxation stops, often at its first step in the second functional, once it is predicted to gain under 4 meV more in the first or 8 meV in the second, and that gain is counted. One that runs out of steps may have up to 50 meV left. The size correction (after Kumagai and Oba) uses a static permittivity of 13.4 to 18.7 by axis.", "The remaining notes are on the crystal's structure and ground state.", "A real form can lie above another if it is made at high pressure or temperature. DFT can also misrank two forms, as r²SCAN puts rutile above anatase, and hcp Co above bcc.", "In our tests on thirteen oxides of pentavalent V, the gap in r²SCAN was from 13% narrower than the measured one to 30% wider, and more often wider."], "caution": "The crystal's structure or ground state is in some doubt; see the notes after the results.", "structure": {"cell": {"a": 6.724, "b": 7.29, "c": 8.4, "beta": 125.73}, "sites": [["La", "4e", 0.1756, 0.1564, 0.2781], ["V", "4e", 0.3138, 0.6649, 0.1988], ["O", "4e", 0.1116, 0.6562, 0.6141], ["O", "4e", 0.1814, 0.0016, 0.7541], ["O", "4e", 0.3424, 0.6054, 0.0181], ["O", "4e", 0.391, 0.2202, 0.1183]], "relaxed_in": "r²SCAN", "starting_structure": "a measured one from the Crystallography Open Database"}, "values": {"host_band_gap_eV": 5.15, "stable_charges": [1, 0, -1], "transition_levels": [{"charges": "+1/0", "above_valence_band_eV": 3.81, "below_conduction_band_eV": 1.34}, {"charges": "0/-1", "above_valence_band_eV": 4.75, "below_conduction_band_eV": 0.4}], "formation_energy_with_fermi_level_at_valence_band_top_eV": {"+1": -2.33, "0": 1.48, "-1": 6.23}, "formation_energy_with_fermi_level_in_mid_gap_eV": 0.24, "growth_for_these_energies": {"favours_the_defect": "most", "chemical_potentials_from_elements_at_0_K_eV": {"H": -0.71}, "in_equilibrium_with": ["H₂ gas at 1000 K and 1 bar"]}, "unpaired_electrons": {"+1": 0, "0": 1, "-1": 0}, "capture_of_a_carrier": {"charge_before": 0, "captures": "hole", "zero_phonon_line_eV": 3.81, "relaxation_energy_eV": 1.13, "mean_phonon_energy_meV": 76, "huang_rhys_factor": 14.9, "classical_barrier_to_nonradiative_capture_eV": 1.59, "emission_peak_if_radiative_eV": 2.68, "emission_width_at_300_K_eV": 0.73}}, "ground_state": {"method": "r²SCAN", "program": "our DFT code", "energy_above_hull_meV_per_atom": 10, "magnetic_order": "none"}, "notes_on_the_results": {"notes": ["Aligned by the mean electrostatic potential, HSE06's valence-band top lies 0.67 eV below r²SCAN's, and its conduction-band bottom 0.58 eV above r²SCAN's, whose gap is 3.90 eV with the supercell's settings. Unless it is said below, a deep level stays put while those edges move, so its depth changes by that edge's shift.", "At a charge of +1, it has 1 O at 1.05 Å. At a charge of 0, with one unpaired electron and 91% of the atoms' spin on one V, it has 1 O at 1.01 Å. At a charge of −1, it has 1 V at 1.74 Å and 1 La at 2.35 Å.", "At a charge of 0 the defect can capture a hole from the valence-band top, which frees 3.81 eV. The atoms then move, by 3.3 amu^½ Å in mass-weighted distance, and give 1.13 eV to phonons, so the emission peaks at 2.68 eV. Of that relaxation, 0.33 eV is the correction for the cell's size, mostly for the ions' polarisation beyond it. The motion and its forces are only those within the cell. By the forces that set off that motion, the phonons' mean energy is 76 meV, and so the Huang–Rhys factor is 15. That makes the band 0.69 eV wide at half its height in the cold, and 0.73 eV at 300 K. The two states' parabolas cross 1.6 eV up, which is the classical barrier to capture without light. Any error in HSE06's gap passes into these energies. Stiff modes rule the phonons' mean energy, so the Huang–Rhys factor is a lower bound. The hole is taken from its band's edge, though by this method it first traps itself in this crystal, by 0.49 eV, which would lower the zero-phonon line by as much. In our tests in GaN, this method's emission peaks were 0.15 to 0.9 eV too low.", "H₂ is taken as no richer than at 1000 K and 1 bar, and all else is at 0 K. Steam and hydrogen's other gaseous compounds are counted only as solids at 0 K, so in a crystal that hydrogen reduces easily the true formation energy is higher. With the Fermi level less than 2.33 eV above the valence-band top its energy is below zero, so it would form until it had pushed the Fermi level back.", "The level (0/−1) lies inside r²SCAN's own conduction band, and would leave the gap if it moved with that edge to HSE06's. By this method, the last electron at a charge of −1 is bound hardly more deeply, if at all, than one that traps itself in the perfect crystal, which gains 0.87 eV with its self-interaction avoided. So it may belong or pass to the host, and that charge may not be stable. Only its likeliest places were calculated, so a lower one may have been missed. Only the nearest neighbours are listed, so longer bonds may be left out. In such a compound of V, HSE06's gap may be too wide as well as too narrow, and the levels' depths err with it. The edges' error also passes into the formation energies of charged states, and of those with a shallow or localised carrier.", "The remaining notes are on the crystal's structure and ground state.", "The crystal lies 10 meV per atom above another structure of this formula, one from the Materials Project in space group I4_1/amd."]}, "run_times": {"this_property": ["Our DFT code, r²SCAN single point (24 atoms, 36 k-points): 26 s on 4 vCPUs (Intel Xeon).", "Our DFT code, HSE06 single point with band energies (24 atoms, 20 k-points, bands at 3 k-points): 2.5 min on 16 vCPUs (AMD EPYC).", "Our DFT code, r²SCAN single point with band energies (24 atoms, 60 k-points, bands at 4 k-points): 11 s on 16 vCPUs (AMD EPYC).", "Our DFT code, r²SCAN DFPT Γ-point phonons, permittivity and Born charges with their ground state (24 atoms, 36 k-points, further k-points of its own for the field's response): 1.7 min on 16 vCPUs (AMD EPYC).", "pydefect, finite-size charge corrections, 13 runs: 2 s each on 4 vCPUs (Intel Xeon), summing to 26 s.", "Its runs, timed or not, include those on the perfect crystal, and any on an element, but not those behind its hull of competing phases."]}}